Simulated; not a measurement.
{"formula": "Y6Ir2In", "space_group": "Immm", "property": "orbital make-up of the electronic states", "method": {"name": "r²SCAN, with Löwdin's projections of the states", "program": "our DFT code", "known_error": "In our tests on 61 crystals, our DFT code and VASP agreed within 0.05 eV on a centre and 1 point on a share nine times in ten, but another choice of orbitals often changes a share by 10 to 60% of itself, and typically moves a centre by 0.1 eV, or by 0.3 for an early metal's d and 0.7 for a metal's p."}, "notes": ["Our DFT code projects the states on free atoms' orbitals, made orthogonal by Löwdin's method, and our own script averages over energy, so counts and shares are approximate.", "A shell's centre is the mean energy of the middle 80% of its filled states, over all its element's atoms, and its marks are the means around their 10% and 90% points. Its count includes its share of the bonds, so a formally empty shell has one too.", "Energies are from the Fermi level, and states are counted down to −12 eV, or −17 for Y 4d, In 5s and In 5p. A shell may have gaps between its marks, so its centre is a mean and needn't be a level. Weight in a distant band can pull a mark far out, and the centre too.", "Densities of states are of both spins, and are converged to about 5%, except beside narrow peaks and in dips. Those at the Fermi level are averaged over about 0.1 eV, so beside a steep edge they take in its tail.", "The rest of the states lies in shells that aren't named, such as most elements' outer s, or in no orbital, as between the atoms. Most metals' empty p shells aren't projected on, so their neighbours' counts and shares take in part of that weight.", "The d shell of Y is wide enough to take in part of the neighbours' states, so its weight in the filled states and at the Fermi level can be too high.", "These states are calculated without spin–orbit coupling, which would split In 5p and Ir 5d."], "values": {"filled_shells": {"Y 4d": {"electrons_per_atom": 2.0, "centre_eV": -1.76, "lower_mark_eV": -4.0, "upper_mark_eV": -0.2}, "Ir 5d": {"electrons_per_atom": 8.1, "centre_eV": -2.76, "lower_mark_eV": -3.7, "upper_mark_eV": -1.4}, "In 5s": {"electrons_per_atom": 1.2, "centre_eV": -5.67, "lower_mark_eV": -6.5, "upper_mark_eV": -3.0}, "In 5p": {"electrons_per_atom": 2.6, "centre_eV": -1.67, "lower_mark_eV": -3.5, "upper_mark_eV": -0.5}}, "states_at_the_fermi_level_per_eV_per_atom": 0.7, "mean_states_per_eV_per_atom_in_ranges_from_the_fermi_level": {"−1.5 to 0 eV": 0.76, "−0.3 to 0 eV": 0.84, "0 to 0.3 eV": 0.67, "0 to 1.5 eV": 1.0}, "shares_at_the_fermi_level_percent": {"Y 4d": 73, "Ir 5d": 5, "In 5p": 5, "the rest": 17}, "states_at_the_fermi_level_per_eV_per_atom_of_its_element": {"Y 4d": 0.76, "Ir 5d": 0.17, "In 5s": 0.024, "In 5p": 0.29}}, "structure": {"cell": {"a": 9.466, "b": 9.687, "c": 10.352}, "sites": [["Y", "8l", 0, 0.2959, 0.2382], ["Y", "8m", 0.1891, 0, 0.17], ["Y", "8n", 0.285, 0.3179, 0], ["Ir", "4g", 0, 0.1677, 0], ["Ir", "4i", 0, 0, 0.3727], ["In", "2b", 0, 0.5, 0.5], ["In", "2d", 0.5, 0, 0.5]], "relaxed_in": "r²SCAN", "starting_structure": "a calculated one from the Alexandria database"}, "ground_state": {"method": "r²SCAN", "program": "our DFT code", "energy_above_hull_meV_per_atom": 19, "magnetic_order": "none"}, "notes_on_the_results": {"notes": ["Within 1.5 eV of the Fermi level the density of states, per eV and atom and averaged over about 0.1 eV, is highest (1.65) at +1.30 eV. Within 1.5 eV of the Fermi level it is lowest (0.48) at −1.15 eV."]}, "run_times": {"this_property": ["Our DFT code, r²SCAN single point with density of states (18 atoms, 6×6×6 k-mesh, 10×10×10 k-mesh for the density of states): 83 s on 16 vCPUs (AMD EPYC)."]}}